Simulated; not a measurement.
{"formula": "Nb2V", "space_group": "I4/mmm", "property": "relaxed structure and formation energy", "method": {"name": "r²SCAN", "program": "dft", "known_error": "On magnetic metals in our tests, it missed measured formation enthalpies by 0.08 eV per atom and volumes by 2% on average. Its competing phases and elements may have used any of our builds. Put on one zero, their energies agreed within 0.13 meV per atom in nine of ten, but about one magnetic run in fifty ended in another state."}, "notes": ["A learned potential took the relaxation's first steps, and DFT finished it. No distortion of lower symmetry was looked for, except any that an order of spins or orbitals brings, so the crystal may be unstable against one.", "The hull is built from a list of measured and predicted phases of these elements, in the same method. Most of those were relaxed by a learned potential and then loosely by DFT, which in a few left the potential's cell as it was.", "In our tests the cohesive energies of 22 transition metals missed by 0.4 eV per atom on average, and a compound carries its elements' errors in proportion.", "The states at the Fermi level are averaged over about 0.1 eV.", "The formation energy is relative to bcc Nb and bcc V.", "Our list of phases has no other structure of this formula, so none was compared.", "r²SCAN can give a metal moments that are too large, or that the real one lacks, and can choose the wrong order."], "caution": "Some of these results are doubtful; see the notes after them.", "values": {"formation_energy_eV_per_atom": 0.034, "energy_above_hull_meV_per_atom": 66, "cohesive_energy_eV_per_atom": 5.81, "band_gap_eV": 0.0, "states_at_fermi_level_per_eV_per_atom": 1.1, "unenhanced_sommerfeld_coefficient_mJ_per_K2_per_mol_of_atoms": 2.58, "density_g_per_cm3": 7.83, "volume_Å3_per_atom": 16.74, "magnetic_order": "antiferromagnetic", "kind_of_order_is_decided_in_this_method": true, "net_moment_μB_per_formula_unit": 0.0, "dimensions_of_bonding": 3, "is_polar": false, "nearest_neighbours_Å": {"Nb–V": 2.77}, "neighbours": {"Nb": "5 V (4 at 2.77 and 1 at 3.26 Å) and 9 Nb (4 at 2.84, 1 at 3.13 and 4 at 3.23 Å)", "V": "10 Nb (8 at 2.77 and 2 at 3.26 Å) and 4 V at 3.23 Å"}, "lowest_mixture_of_other_formulas": [{"formula": "NbV2", "space_group": "P6_3/mmc", "share_of_atoms": 0.5, "formation_energy_eV_per_atom": -0.063, "structure_is_by_analogy": true}, {"formula": "Nb", "share_of_atoms": 0.5}], "energy_above_that_mixture_meV_per_atom": 66}, "structure": {"cell": {"a": 3.227, "c": 9.641}, "sites": [["Nb", "4e", 0, 0, 0.3376], ["V", "2a", 0, 0, 0]], "relaxed_in": "r²SCAN", "before_relaxation": {"source": "a calculated one from the Alexandria database", "space_group": "I4/mmm", "cell": {"a": 3.205, "c": 9.783}, "sites": [["Nb", "4e", 0, 0, 0.34], ["V", "2a", 0, 0, 0]]}}, "notes_on_the_results": {"notes": ["The relaxed crystal is itself among the listed phases, one from Alexandria.", "In its magnetic order, a distortion strains the crystal by up to 1.0% and shifts atoms by up to 0.02 Å, which is averaged out in the structure that is given."]}, "run_times": {"relaxation_and_ground_state": ["The learned potential PET-OMat, first guess at the structure, which DFT may not use (3 atoms): 10 s on 4 vCPUs (Intel Xeon).", "r²SCAN single point, 13 runs: from 5 s (3 atoms, 200 k-points, spin-polarised) to 5.0 min (12 atoms, 1,152 k-points, spin-polarised) on 4 vCPUs, summing to 9.0 min.", "r²SCAN relaxation, 5 runs (spin-polarised): from 15 s (3 atoms, 800 k-points, 5 steps) to 2.7 min (6 atoms, 2,304 k-points, 6 steps) on 4 vCPUs (Intel Xeon), summing to 5.3 min.", "r²SCAN relaxation (12 atoms, 1,152 k-points, spin-polarised, 5 steps): 6 s on one H100 GPU.", "r²SCAN single point with band energies (12 atoms, 1,152 k-points, bands at 193 k-points, spin-polarised): 3.0 min on 4 vCPUs (Intel Xeon 6975P-C).", "Together these used 70 vCPU-minutes and 6 s of an H100."]}}